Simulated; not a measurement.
{"formula": "Pd5Pt7", "space_group": "C2/m", "property": "band gap", "method": {"name": "HSE06, without phonons or spin–orbit coupling", "program": "dft", "known_error": "In our tests HSE06 closed several narrow gaps, of up to 0.3 eV, and an optical one of 0.75 eV. A zero can also be false where the real crystal has a lower symmetry."}, "caution": "The crystal's structure or ground state is in some doubt; see the notes after the results.", "values": {"band_gap_eV": 0.0}, "structure": {"cell": {"a": 14.425, "b": 2.758, "c": 10.322, "beta": 117.45}, "sites": [["Pd", "2a", 0, 0, 0], ["Pd", "4i", 0.1673, 0, 0.4998], ["Pd", "4i", 0.3058, 0, 0.2487], ["Pt", "2d", 0, 0.5, 0.5], ["Pt", "4i", 0.0256, 0, 0.7465], ["Pt", "4i", 0.3344, 0, 0.0017], ["Pt", "4i", 0.3593, 0, 0.7507]], "relaxed_in": "r²SCAN", "starting_structure": "a calculated one from the Alexandria database"}, "ground_state": {"method": "r²SCAN", "program": "dft", "energy_above_hull_meV_per_atom": 34, "band_gap_eV": 0.0, "band_gap_with_spin_orbit_eV": 0.0, "magnetic_order": "ferromagnetic", "kind_of_order_is_decided_in_this_method": false}, "notes_on_the_results": {"notes": ["Neither spin has a gap at the Fermi level in HSE06.", "The remaining notes are on the crystal's structure and ground state.", "Another structure of this formula, one from our own calculations in space group P2/m, lies 32 meV per atom below the crystal.", "The magnetic order is undecided, since the lowest states are too close to rank with confidence. DFT often gives a metal weak moments that the real one lacks, so this one's may not be real.", "The moments vanish in a run with spin–orbit coupling, so the magnetic order that is given may exist only without it."]}, "run_times": {"this_property": ["HSE06 single point with band energies (12 atoms, 90 k-points, bands at 11 k-points, spin-polarised): 4.6 min on 16 vCPUs (Intel Xeon).", "HSE06 single point (12 atoms, 90 k-points, spin-polarised): 4.1 min on 16 vCPUs (Intel Xeon).", "Together these used 2.3 vCPU-hours."]}}